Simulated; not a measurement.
{"material": "amorphous In₉₃W₇ oxide", "family": "amorphous oxide semiconductors", "design": {"base": "In", "second": "W", "second_percent": 7, "third": null, "third_percent": 0, "fourth": null, "fourth_percent": 0}, "nominal_atomic_percent": {"In": 35.7, "O": 61.61, "W": 2.69}, "method": "The learned potential PET-MAD-S 1.6 cooled 6 melts of about 101 atoms (starting temperature 3100 to 3600 K) at 69 to 240 K/ps, with its pressure corrected to DFT's, to 45% of their starting temperature, and then to 300 K in a few ps. r²SCAN+rVV10 then relaxed each glass's atoms and volume at 0 K. Springs kept the hot anions from pairing. So fast a quench leaves more disorder than a real glass has, and the composition may really crystallise or unmix. VASP then calculated the cells in r²SCAN+rVV10 at one k-point, without spin. A cell counts as relaxed if no force is over 0.15 eV/Å. A learned potential proposes how the ions follow a strain or a field, and directions in which it slides are pinned. That can leave one cell's modulus a fifth too high. The moduli are Voigt's averages, an upper bound. Neighbours are counted within 1.32 times the cation's usual distance to its three nearest anions, and their means are over the cations. The mean bond length averages each kind of bond's median. The formation energy is from the elements' crystals and molecules, whose runs had their own cutoff and k-meshes, with no correction. The electrons' responses are plain r²SCAN's. ε∞ is from our DFT code, by perturbation theory on a 3×3×3 mesh, with the cells as VASP had relaxed them. The ions' part of κ is VASP's, with Born charges from a finite field at one k-point. The spectrum is VASP's, of independent electrons on a 3×3×3 mesh, with the empty bands raised by HSE06's shift. Tauc's line is fitted where α is 30,000 to 200,000 per cm, and no gap is given where it ends well below the cells' lowest transitions. The index is at 633 nm, from our DFT code's ε∞, with that spectrum's dispersion.", "check_against_measurements": {"summary": "Against measurements on dense films and bulk glasses of oxides and oxynitrides, this method's mean error, and its root-mean-square error in a change, were: density 1% low and 5% (45 cases); Young's modulus 18% low and 21% (29 cases); index 1% high and 3% (34 cases); dielectric constant κ 3% low and 37% (76 cases); Tauc gap 13% low and 23% (31 cases, and 1 with no value). Over amorphous materials of all sorts, they were 1% high and 2% for 50 bond lengths, and 1% high and 13% for 53 coordination numbers. No formation energy or thermal conductivity was compared. Those cases had ε∞ from VASP's finite field at one k-point, so the index and κ with our DFT code's ε∞ haven't been compared with measurements.", "properties": {"density": {"bar": "met", "least_change_taken_as_resolved": "12%"}, "Young's modulus": {"bar": "missed, with an error in a change of 21% (23% among films), against a bar of 11% and 64% for predicting no change", "least_change_taken_as_resolved": "26%"}, "refractive index": {"bar": "missed, with an error in a change of 4.1% among films, against a bar of 3.5% and 19% for predicting no change", "least_change_taken_as_resolved": "7%"}, "dielectric constant κ": {"bar": "missed, with an error in a change of 37% (45% among films), against a bar of 15% and 90% for predicting no change", "least_change_taken_as_resolved": "57%"}, "mean bond length": {"bar": "missed, with an error in a change of 2.7% among films, against a bar of 2% and 22% for predicting no change", "least_change_taken_as_resolved": "4%"}, "mean coordination number": {"bar": "missed, with an error in a change of 13% (15% among films), against a bar of 10% and 69% for predicting no change", "least_change_taken_as_resolved": "17%"}}}, "density_g_per_cm3": {"mean": 6.983, "standard_error": 0.033, "cells": 6}, "youngs_modulus_gpa": {"mean": 105.795, "standard_error": 2.236, "cells": 5}, "refractive_index": {"mean": 2.188, "standard_error": 0.004, "cells": 4}, "static_dielectric_constant": {"mean": 17.092, "standard_error": 0.829, "cells": 4}, "tauc_gap_ev": {"mean": 2.505, "standard_error": 0.069, "cells": 4}, "mean_coordination": {"mean": 5.651, "standard_error": 0.035, "cells": 6}, "mean_bond_length_angstrom": {"mean": 2.142, "standard_error": 0.002, "cells": 6}, "formation_energy_ev_per_atom": {"mean": -1.837, "standard_error": 0.008, "cells": 6}, "reuss_lower_bound_on_youngs_modulus_gpa": 97.057, "neighbours": {"In": {"O": {"number": 5.657, "median_distance_angstrom": 2.161}}, "O": {"In": {"number": 3.285, "median_distance_angstrom": 2.161}, "W": {"number": 0.239, "median_distance_angstrom": 1.879}}, "W": {"O": {"number": 5.562, "median_distance_angstrom": 1.879}}}, "spectrum": {"note": "Near and below the gap it includes the defect states that so fast a quench leaves.", "photon_energy_ev": [1.5, 2.0, 2.5, 3.0, 3.5, 4.0, 4.5, 5.0, 5.5], "epsilon_2": [0.0, 0.0, 0.036, 0.255, 0.735, 1.109, 1.663, 2.278, 2.623]}, "notes_on_the_results": {"remarks": ["2 of the 6 melts showed Bragg peaks at first, and ended amorphous only when cooled again, faster.", "Cell 5 gave no elastic constants. They came out unstable, which this method's noise can cause.", "HSE06's highest filled and lowest empty levels at Γ, which may be a defect's, lie 2.31, 2.44, 2.45, 2.17 eV apart in the cells. It puts the six levels on each side of the gap 1.05 eV further apart, on average, than r²SCAN does.", "Tauc's line is fitted to the cells' mean r²SCAN spectrum of independent electrons, raised by that much, where α is 30,000 to 200,000 cm⁻¹. α first reaches 10,000 cm⁻¹ at 2.90 eV and 100,000 cm⁻¹ at 4.05 eV.", "The cells' own indices are 2.197, 2.188, 2.185, 2.180, and those cells' mean density is 6.992 g/cm³."]}, "run_times": ["melt and quench on the learned potential PET-MAD-S 1.6, 2 runs (102 atoms): 2,312 to 2,861 s each on 16 vCPUs (AMD EPYC, Intel Xeon).", "r²SCAN response to a field in our DFT code, 4 runs (98 to 102 atoms): 31 to 38 s each on one H100."]}